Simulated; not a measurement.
{"formula": "Rb3Al2H9", "space_group": "P6_3/mmc", "property": "orbital make-up of the electronic states", "method": {"name": "r²SCAN, with Löwdin's projections of the states", "program": "our DFT code", "known_error": "In our tests on 61 crystals, our DFT code and VASP agreed within 0.05 eV on a centre and 1 point on a share nine times in ten, but another choice of orbitals often changes a share by 10 to 60% of itself, and typically moves a centre by 0.1 eV, or by 0.3 for an early metal's d and 0.7 for a metal's p."}, "notes": ["Our DFT code projects the states on free atoms' orbitals, made orthogonal by Löwdin's method, and our own script averages over energy, so counts and shares are approximate.", "A shell's centre is the mean energy of the middle 80% of its filled states, over all its element's atoms, and its marks are the means around their 10% and 90% points. Its count includes its share of the bonds, so a formally empty shell has one too.", "Energies are from the valence-band top, and states are counted down to −12 eV, or −17 for Rb 4p and Al 3p. A shell may have gaps between its marks, so its centre is a mean and needn't be a level. Weight in a distant band can pull a mark far out, and the centre too.", "The shares of the highest filled and the lowest empty state are means over any states that are degenerate with them. Those within 0.3 eV can differ, since a flatter band nearby can outweigh that state.", "These states are calculated without spin–orbit coupling, which would split Rb 4p.", "The remaining notes are on the crystal's structure and ground state.", "The gap in r²SCAN is typically 20 to 30% too narrow, by our tests."], "caution": "Some of these results are doubtful; see the notes after them.", "values": {"filled_shells": {"Rb 4p": {"electrons_per_atom": 6.0, "centre_eV": -10.22, "lower_mark_eV": -10.5, "upper_mark_eV": -9.9}, "Al 3p": {"electrons_per_atom": 2.1, "centre_eV": -2.66, "lower_mark_eV": -6.0, "upper_mark_eV": -1.4}, "H 1s": {"electrons_per_atom": 1.3, "centre_eV": -1.91, "lower_mark_eV": -5.5, "upper_mark_eV": -0.2}}, "shares_within_0.3_eV_of_the_valence_band_top_percent": {"H 1s": 96, "Al 3p": 1, "the rest": 3}, "shares_within_0.3_eV_of_the_conduction_band_bottom_percent": {"H 1s": 3, "Al 3p": 2, "the rest": 95}, "shares_of_the_highest_filled_state_percent": {"H 1s": 97, "Al 3p": 1, "the rest": 2}, "shares_of_the_lowest_empty_state_percent": {"H 1s": 2, "Al 3p": 2, "the rest": 97}}, "structure": {"cell": {"a": 5.937, "c": 14.445}, "sites": [["Rb", "2b", 0, 0, 0.25], ["Rb", "4f", "1/3", "2/3", 0.0797], ["Al", "4f", "1/3", "2/3", 0.6606], ["H", "6h", 0.5376, 0.0752, 0.25], ["H", "12k", 0.1907, 0.3814, 0.6039]], "relaxed_in": "r²SCAN", "starting_structure": "a calculated one from the Alexandria database"}, "ground_state": {"method": "r²SCAN", "program": "our DFT code", "energy_above_hull_meV_per_atom": 0, "magnetic_order": "none"}, "notes_on_the_results": {"notes": ["The highest energy at which Rb 4p holds most of the states is −9.90 eV, and the next band begins 2.50 eV above that.", "The rest of the states lies in shells that aren't named, such as most elements' outer s, or in no orbital, as between the atoms. At the conduction-band bottom it is so large that the named shells are a poor description. Most metals' empty p shells aren't projected on, so their neighbours' counts and shares take in part of that weight."]}, "run_times": {"this_property": ["Our DFT code, r²SCAN single point with density of states (28 atoms, 75 k-points, 484-point k-mesh for the density of states): 19 s on 16 vCPUs (Intel Xeon)."]}}